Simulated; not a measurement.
{"formula": "Mg5NiAg2", "space_group": "Pbam", "property": "relaxed structure and formation energy", "method": {"name": "r²SCAN", "program": "dft", "known_error": "On alloys and other crystals with few anions or none in our tests, it missed measured formation enthalpies by 0.05 eV per atom and volumes by 1.5% on average. Its competing phases and elements may have used any of our builds. Put on one zero, their energies agreed within 0.13 meV per atom in nine of ten, but about one magnetic run in fifty ended in another state."}, "notes": ["A learned potential took the relaxation's first steps, and DFT finished it. No distortion of lower symmetry was looked for, except any that an order of spins or orbitals brings, so the crystal may be unstable against one.", "The hull is built from a list of measured and predicted phases of these elements, in the same method. Most of those were relaxed by a learned potential and then loosely by DFT, which in a few left the potential's cell as it was.", "In our tests the cohesive energies of 22 transition metals missed by 0.4 eV per atom on average, and a compound carries its elements' errors in proportion.", "The states at the Fermi level are averaged over about 0.1 eV.", "A label such as Mg1 counts that element's sites, in the structure's order.", "The formation energy is relative to hcp Mg, ferromagnetic fcc Ni and fcc Ag.", "Our list of phases has no other structure of this formula, so none was compared."], "values": {"formation_energy_eV_per_atom": -0.108, "energy_above_hull_meV_per_atom": 50, "cohesive_energy_eV_per_atom": 2.48, "band_gap_eV": 0.0, "states_at_fermi_level_per_eV_per_atom": 0.37, "unenhanced_sommerfeld_coefficient_mJ_per_K2_per_mol_of_atoms": 0.87, "density_g_per_cm3": 4.61, "volume_Å3_per_atom": 17.83, "magnetic_order": "none", "dimensions_of_bonding": 3, "is_polar": false, "nearest_neighbours_Å": {"Mg–Ni": 2.62, "Mg–Ag": 2.82}, "neighbours": {"Mg1": "4 Ag at 2.84 Å, 2 Ni at 2.86 Å and 6 Mg (2 at 3.07 and 4 at 3.17 Å)", "Mg2": "1 Ni at 2.62 Å, 4 Ag (2 at 2.82 and 2 at 3.12 Å) and 7 Mg at 2.90 to 3.18 Å", "Mg3": "2 Ni at 2.70 Å, 4 Ag at 2.82 to 2.92 Å and 7 Mg at 3.01 to 3.18 Å", "Ni": "8 Mg (2 at 2.62, 4 at 2.70 and 2 at 2.86 Å) [cube]", "Ag": "10 Mg at 2.82 to 3.12 Å"}, "shortest_distances_of_other_pairs_Å": {"Ni–Ag": 3.3, "Ag–Ag": 3.48}, "lowest_mixture_of_other_formulas": [{"formula": "Mg2Ag", "space_group": "Fd-3m", "share_of_atoms": 0.375, "formation_energy_eV_per_atom": -0.16, "structure_is_from": "Alexandria"}, {"formula": "Mg2Ni", "space_group": "P6_222", "share_of_atoms": 0.375, "formation_energy_eV_per_atom": -0.123, "structure_is_from": "the Materials Project"}, {"formula": "MgAg", "space_group": "Pm-3m", "share_of_atoms": 0.25, "formation_energy_eV_per_atom": -0.211, "structure_is_from": "the Materials Project"}], "energy_above_that_mixture_meV_per_atom": 50}, "structure": {"cell": {"a": 5.718, "b": 11.127, "c": 4.484}, "sites": [["Mg", "2a", 0, 0, 0], ["Mg", "4g", 0.1067, 0.2706, 0], ["Mg", "4h", 0.1654, 0.6053, 0.5], ["Ni", "2c", 0, 0.5, 0], ["Ag", "4h", 0.1623, 0.8678, 0.5]], "relaxed_in": "r²SCAN", "before_relaxation": {"source": "a calculated one from the Alexandria database", "space_group": "Pbam", "cell": {"a": 5.782, "b": 11.215, "c": 4.521}, "sites": [["Mg", "2a", 0, 0, 0], ["Mg", "4g", 0.1075, 0.271, 0], ["Mg", "4h", 0.1638, 0.6049, 0.5], ["Ni", "2c", 0, 0.5, 0], ["Ag", "4h", 0.1577, 0.8664, 0.5]]}}, "notes_on_the_results": {"notes": ["No lower state came from starting with parallel or opposed spins."]}, "run_times": {"relaxation_and_ground_state": ["The learned potential PET-OMat, first guess at the structure, which DFT may not use (16 atoms): 11 s on 4 vCPUs (AMD EPYC).", "r²SCAN single point, 5 runs (16 atoms): from 22 s (120 k-points, light settings) to 33 s (40 k-points, spin-polarised) on 4 vCPUs (Intel Xeon), summing to 2.1 min.", "r²SCAN single point, 9 runs: from 13 s (16 atoms, 126 k-points, spin-polarised, light settings) to 64 s (32 atoms, 72 k-points, spin-polarised, light settings) on 16 vCPUs (Intel Xeon), summing to 5.2 min.", "r²SCAN relaxation, 2 runs (16 atoms, 4 steps): 13 s (140 k-points) and 30 s (336 k-points) on 16 vCPUs (Intel Xeon).", "r²SCAN single point with band energies (16 atoms, 168 k-points, bands at 177 k-points): 25 s on 16 vCPUs (Intel Xeon).", "Together these used 1.8 vCPU-hours."]}}